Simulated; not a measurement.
{"formula": "Mn2Fe(CN)6", "space_group": "P-31m", "property": "magnetocrystalline anisotropy and orbital moments", "method": {"name": "r²SCAN with spin–orbit coupling, in the projected form, by second variation", "program": "dft", "known_error": "On insulators with first-row d³ or high-spin d⁵ ions in our tests, it missed the measured anisotropy by up to 0.35 meV per magnetic atom. On eight of those in the DFT code, second variation missed by up to 0.13 meV, which was half of that crystal's measured value, and gave the wrong sign for one with a tiny anisotropy. r²SCAN has no unique form for spins that can tilt. On 60 random magnets with small cells, in the DFT code but with older PAW data and coarser k-meshes, the spin–orbit part in its multicollinear form, which we trust less, differed from the projected form's by a median of 21%, and had the other sign for 6. In the projected form, second variation came within 10% of self-consistent runs for 56 of the 58 of those that had both."}, "notes": ["The anisotropy is for 0 K, and includes the dipolar energy.", "The remaining notes are on the crystal's structure and ground state.", "r²SCAN can choose the wrong magnetic order, or give one to a crystal that really has none."], "caution": "Some of these results are doubtful; see the notes after them.", "values": {"anisotropy_constant_MJ_per_m3": 0.097, "anisotropy_energy_meV_per_magnetic_atom": 0.06, "easy_axis": "c", "direction_is_clear_of_the_known_error": false}, "structure": {"cell": {"a": 5.982, "c": 6.433}, "sites": [["Mn", "2c", "1/3", "2/3", 0], ["Fe", "1b", 0, 0, 0.5], ["C", "6k", 0.2445, 0, 0.3215], ["N", "6k", 0.3826, 0, 0.1916]], "relaxed_in": "r²SCAN", "starting_structure": "a calculated one from the Open Quantum Materials Database"}, "ground_state": {"method": "r²SCAN", "program": "dft", "energy_above_hull_meV_per_atom": 191, "magnetic_order": "antiferromagnetic"}, "notes_on_the_results": {"notes": ["In the calculated order, spins are opposed in all of the Mn–Mn pairs at 3.45 Å. The real crystal's pattern can be another.", "Spin–orbit coupling is added to the collinear state by second variation. In r²SCAN the spin moments within atomic spheres are Mn ±4.23 μB. Without spin–orbit coupling, and on a rough k-mesh, the gap is about 3.2 eV.", "The easy axis comes out as c. Spins at right angles to it, along [1 −1 0], cost 0.060 meV per magnetic atom more, so K = 0.097 MJ/m³. In our tests on insulators semilocal functionals have missed by as much as this K, so which direction is easiest is in some doubt.", "In meV per magnetic atom, the energy along [1 −1 0] less that along c is made of +0.014 from spin–orbit coupling in second variation and +0.046 from the dipolar fields between the atoms (without a sample's shape). Half the change in each element's spin–orbit energy is Mn +0.010, Fe +0.004, C +0.001, N +0.000. That splits what two elements cause together equally between them, and would add up to the first part if second order were exact.", "Orbital moments projected on orthogonalised (Löwdin) atomic orbitals are all under 0.002 μB.", "The dipolar part is summed over the spin density of the run without spin–orbit coupling. It leaves out each atom's field on itself, taking an atom to be all the points that lie nearest to it. With touching spheres as the atoms, it would be +0.048 meV per magnetic atom, in place of +0.046.", "In its projected form, r²SCAN sees the spin density only along the direction that is being tested, so a tilt of the spins away from that direction has no exchange field.", "The finest k-mesh has 256 points, with a smearing of 0.05 eV. The directions are compared by their free energies at that smearing. The PAW data and the cutoff, of 561 eV, are the defaults of the DFT code.", "The remaining notes are on the crystal's structure and ground state.", "Without a U, the gap in r²SCAN of a compound with moments on an open d shell can be several times too narrow."]}, "run_times": {"this_property": ["r²SCAN single point (30 atoms, 32 k-points, spin-polarised): 31 s on 4 vCPUs (Intel Xeon).", "NumPy and SciPy, dipolar sum over the spin density: 49 s on 4 vCPUs (Intel Xeon).", "r²SCAN single point with force-theorem magnetic anisotropy, continued from the converged state, 2 runs (30 atoms, 32 k-points, spin-polarised): 97 s and 4.3 min (256-point k-mesh for the non-self-consistent bands) on 4 vCPUs (Intel Xeon).", "Together these used 29 vCPU-minutes."]}}